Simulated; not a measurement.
{"formula": "CaSc2SiN4", "space_group": "Cmcm", "property": "elastic stiffness", "method": {"name": "r²SCAN, from the stresses under strains of about 1% with the atoms relaxed, at 0 K", "program": "dft", "known_error": "In our tests of r²SCAN on semiconductors and insulators without moments, the bulk modulus was typically 6% from the measured one (167 crystals), and the shear modulus 4%, mostly too high (57)."}, "notes": ["The constants are the independent ones, in Voigt's notation, with x along a and y in the plane of a and b.", "The first three moduli are a polycrystal's, as Hill's means of Reuss's and Voigt's bounds, and they give the sound speeds and the Debye temperature. The hydrostatic bulk modulus is a single crystal's, in the limit of zero pressure. The minimum conductivity is Cahill's estimate of what vibrations alone would carry in the same solid fully disordered, at high temperature, and isn't the crystal's.", "An elastically stable crystal can still have unstable vibrations.", "The remaining notes are on the crystal's structure and ground state.", "The gap in r²SCAN is typically 20 to 30% too narrow, by our tests."], "structure": {"cell": {"a": 3.125, "b": 11.001, "c": 11.002}, "sites": [["Ca", "4c", 0, 0.0988, 0.25], ["Sc", "8f", 0, 0.3694, 0.0365], ["Si", "4c", 0, 0.8279, 0.25], ["N", "4a", 0, 0, 0], ["N", "4c", 0, 0.4155, 0.25], ["N", "8f", 0, 0.2588, 0.6219]], "relaxed_in": "r²SCAN", "starting_structure": "a calculated one from the Alexandria database"}, "values": {"bulk_modulus_GPa": 174, "shear_modulus_GPa": 117, "young_modulus_GPa": 287, "poisson_ratio": 0.23, "elastically_stable": true, "elastic_constants_GPa": {"C11": 392, "C12": 69.9, "C13": 77.1, "C22": 361, "C23": 78.8, "C33": 363, "C44": 75.1, "C55": 127, "C66": 106}, "density_g_per_cm3": 3.76, "hydrostatic_bulk_modulus_GPa": 174, "bulk_modulus_bounds_GPa": [174, 174], "shear_modulus_bounds_GPa": [113, 121], "universal_anisotropy_index": 0.34, "bulk_over_shear_modulus": 1.49, "young_moduli_along_x_y_z_GPa": [367, 337, 336], "linear_compressibilities_along_x_y_z_per_TPa": [1.82, 1.99, 1.93], "longitudinal_sound_speed_km_per_s": 9.37, "transverse_sound_speed_km_per_s": 5.58, "mean_sound_speed_km_per_s": 6.18, "debye_temperature_K": 808, "minimum_lattice_thermal_conductivity_W_per_m_K": 2.2}, "ground_state": {"method": "r²SCAN", "program": "dft", "energy_above_hull_meV_per_atom": 96, "magnetic_order": "none"}, "run_times": {"this_property": ["r²SCAN relaxation in a fixed cell for the elastic constants, 7 runs (16 atoms, 96 k-points): from 6 s to 13 s (both of those: 5 steps) on 16 vCPUs, summing to 59 s."]}}